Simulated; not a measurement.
{"material": "amorphous Ti₀.₈Al₀.₂O₁.₉ on monolayer MoSe₂", "family": "amorphous insulators on monolayer channels", "design": {"channel": "MoSe2", "host": "Ti", "guest": "Al", "share": 0.2, "nitrogen": 0}, "what": "one periodic stack of amorphous Ti₀.₈Al₀.₂O₁.₉ and monolayer MoSe₂, with two interfaces", "formula": "Al8Mo12Ti32H8O80Se24", "method": "A stack is periodic, with one perfect trigonal prismatic sheet of 12 formula units between the two faces of a film of the insulator. The film was melted and quenched alone by the learned potential PET-MAD, with every mass set to 25 u, and four hydrogens on each face, which extra anions balance (two H₂O in an oxide). Restraints kept it within 21 Å, the anions apart, and each hydrogen on an anion near its face. That potential, with D3's dispersion, laid the sheet on the film and set the stack's height. Then r²SCAN+rVV10 relaxed its atoms for up to about eight steps at Γ, and r²SCAN at one other k-point lined up the sheet and the film's middle by the potentials at their atoms. The insulator's edges are medians over 6 cells of the glass alone, which PET-MAD quenched and r²SCAN relaxed. They are from PBE0 with 1/ε∞ of exact exchange, in one snapshot of PET-MAD's zero-point and 300 K vibrations. The sheet is cut from the 2H crystal, as r²SCAN+rVV10 relaxes that. Its edges are the free sheet's in HSE06, each moved as spin–orbit coupling moves r²SCAN's. The code is our DFT code, but for the crystal, the spin–orbit shifts and the glass's ε∞, which are VASP's.", "check_against_measurements": {"summary": "This method failed its check, against 20 barriers for holes by photoemission on MoS₂ and WS₂ of one or more layers. A change of insulator was 1.31 eV off (root mean square), where 0.5 was allowed and predicting no change gives 1.28. The values were 1.0 eV off, and the worst, one each of TiO₂ and ZnO, 2.5 eV. Three changes of channel on silica were 0.95 eV off, against 0.57. Six conduction edges by internal photoemission were from 0.4 eV too low to 1.4 eV too high. These figures are from before hydrogen was tethered to the anions in the melt. The channel's gap, which the barrier for electrons subtracts, is unchecked, as are the density, the permittivity and the bonds.", "properties": {}}, "caveats": ["The barriers rest on the dipoles of the film's faces, which the potential and the assumed amount of hydrogen set, and the standard errors leave that out. The potential feels no long-range field, and nothing keeps a film unpolarised. So a stack's barriers are for the film's middle, between faces whose own can differ by 2 eV. An insulator that is grown on a sheet may meet it quite differently, and its screening of the sheet's gap isn't included.", "A stack has a gap if r²SCAN gives it over 0.3 eV at its one k-point. The others are averaged in, and the mean is unsound if they are the majority.", "By our own rule, a cell is partly crystallised if its cations' strongest Bragg peak is over half a perfect crystal's. Glassy ones have 0.15 to 0.4 of it, and some lie between.", "The hybrid's gaps of these glasses can miss those of real films by about 2 eV either way. Silica's is 9.9 eV against a measured 8.9 (Afanas'ev and Stesmans, 2000).", "The quick quench leaves defects in some films, such as molecules of water, or silicon with under four anions."], "this_stack": {"electron_barrier_ev": 0.595, "hole_barrier_ev": 2.328, "r2scan_gap_at_one_k_point_ev": 1.793}, "mean_of_all_stacks": {"electron_barrier_ev": 0.104, "hole_barrier_ev": 2.815, "percent_with_a_gap": 100.0}, "partly_crystallised": false, "strongest_bragg_peak_of_the_cations": 0.251, "closest_pair_across_without_hydrogen": {"atoms": "Se–O", "angstrom": 2.9}, "hydrogens_on_no_anion": 0, "oxygens_with_two_or_more_hydrogens": 0, "quench_ps": 14.7, "structure_from_learned_potential": {"lattice_angstrom": [[11.46, 0.0, 0.0], [-5.73, 9.924, 0.0], [0.0, 0.0, 22.967]], "sites_fractional": [["Mo", 0.1902, 0.671, 0.0678], ["Se", 0.86, 0.3399, 0.9977], ["Se", 0.8575, 0.3381, 0.1405], ["Mo", 0.3571, 0.0045, 0.0674], ["Se", 0.0236, 0.6713, 0.9962], ["Se", 0.0249, 0.6711, 0.1407], ["Mo", 0.1895, 0.17, 0.0669], ["Se", 0.8601, 0.8381, 0.998], ["Se", 0.857, 0.8378, 0.14], ["Mo", 0.3569, 0.5045, 0.0669], ["Se", 0.023, 0.1713, 0.9955], ["Se", 0.0247, 0.1711, 0.1402], ["Mo", 0.5235, 0.8384, 0.0668], ["Se", 0.1899, 0.5041, 0.9955], ["Se", 0.1921, 0.5054, 0.14], ["Mo", 0.5233, 0.3376, 0.0671], ["Se", 0.1905, 0.0034, 0.9954], ["Se", 0.1922, 0.0061, 0.1402], ["Mo", 0.69, 0.6708, 0.0678], ["Se", 0.357, 0.3376, 0.9948], ["Se", 0.3551, 0.3364, 0.1379], ["Mo", 0.8582, 0.0058, 0.0683], ["Se", 0.5248, 0.6714, 0.9949], ["Se", 0.523, 0.6724, 0.1384], ["Mo", 0.691, 0.172, 0.068], ["Se", 0.3561, 0.8375, 0.9951], ["Se", 0.3575, 0.8383, 0.1393], ["Mo", 0.8582, 0.5056, 0.0686], ["Se", 0.5245, 0.1715, 0.9954], ["Se", 0.5234, 0.1718, 0.1395], ["Mo", 0.0264, 0.8381, 0.0688], ["Se", 0.6914, 0.5048, 0.9957], ["Se", 0.6892, 0.504, 0.1396], ["Mo", 0.0251, 0.3381, 0.0686], ["Se", 0.692, 0.0061, 0.9956], ["Se", 0.6895, 0.0042, 0.1398], ["Ti", 0.9032, 0.3516, 0.8258], ["O", 0.0769, 0.1068, 0.6211], ["Ti", 0.9551, 0.7035, 0.5541], ["Ti", 0.4109, 0.4051, 0.8076], ["O", 0.2015, 0.4919, 0.7635], ["O", 0.744, 0.276, 0.88], ["O", 0.3661, 0.9205, 0.3257], ["O", 0.2313, 0.8979, 0.6771], ["O", 0.7696, 0.2156, 0.7758], ["Ti", 0.6121, 0.0336, 0.7553], ["Al", 0.1103, 0.5644, 0.5741], ["O", 0.8227, 0.6972, 0.6127], ["O", 0.9536, 0.439, 0.7503], ["O", 0.4466, 0.1535, 0.4104], ["O", 0.4163, 0.5391, 0.4827], ["Ti", 0.8632, 0.6084, 0.7761], ["O", 0.2171, 0.3935, 0.3022], ["Ti", 0.7389, 0.0012, 0.6253], ["O", 0.8439, 0.5866, 0.6997], ["O", 0.673, 0.7692, 0.4447], ["O", 0.2195, 0.562, 0.5066], ["Ti", 0.6074, 0.1544, 0.4462], ["Ti", 0.4949, 0.5344, 0.6657], ["Ti", 0.9927, 0.9912, 0.5509], ["Ti", 0.615, 0.2785, 0.8155], ["O", 0.4253, 0.652, 0.7056], ["O", 0.9212, 0.8157, 0.5071], ["Ti", 0.8752, 0.2883, 0.6992], ["O", 0.5693, 0.2428, 0.7396], ["O", 0.9924, 0.2712, 0.8369], ["O", 0.6647, 0.0389, 0.4299], ["O", 0.1927, 0.5635, 0.3786], ["Al", 0.4054, 0.2539, 0.4596], ["O", 0.3349, 0.7311, 0.8146], ["O", 0.0549, 0.5323, 0.8595], ["Al", 0.8336, 0.7828, 0.4407], ["O", 0.485, 0.495, 0.2433], ["O", 0.2145, 0.7855, 0.4057], ["O", 0.7394, 0.8423, 0.8793], ["O", 0.6892, 0.0902, 0.5624], ["O", 0.8251, 0.9492, 0.5721], ["O", 0.2768, 0.4041, 0.6586], ["O", 0.6414, 0.6471, 0.7014], ["Ti", 0.3271, 0.7377, 0.3516], ["O", 0.7156, 0.1026, 0.6882], ["O", 0.768, 0.4572, 0.8173], ["O", 0.7113, 0.3187, 0.3998], ["O", 0.0079, 0.8598, 0.6917], ["O", 0.946, 0.9087, 0.3954], ["Ti", 0.0777, 0.1952, 0.78], ["O", 0.8215, 0.7468, 0.7791], ["O", 0.6175, 0.8755, 0.7813], ["Al", 0.7636, 0.5089, 0.6266], ["O", 0.7544, 0.6086, 0.4265], ["O", 0.4877, 0.5349, 0.3644], ["O", 0.968, 0.4145, 0.5409], ["Al", 0.4871, 0.288, 0.6879], ["O", 0.9456, 0.5381, 0.4323], ["Ti", 0.1748, 0.0411, 0.6688], ["O", 0.1683, 0.3243, 0.5529], ["O", 0.2037, 0.9908, 0.4595], ["O", 0.9341, 0.3478, 0.3273], ["O", 0.0298, 0.0858, 0.486], ["Ti", 0.0754, 0.7409, 0.6911], ["Ti", 0.2917, 0.0117, 0.5335], ["O", 0.2909, 0.6662, 0.6058], ["O", 0.0501, 0.703, 0.7773], ["Ti", 0.5631, 0.5649, 0.4343], ["O", 0.1246, 0.936, 0.5758], ["O", 0.3475, 0.1569, 0.655], ["Ti", 0.2903, 0.9848, 0.391], ["O", 0.2703, 0.2759, 0.4396], ["Ti", 0.8159, 0.2882, 0.5688], ["O", 0.5381, 0.0749, 0.8273], ["Al", 0.5933, 0.8665, 0.4443], ["O", 0.507, 0.8199, 0.5129], ["O", 0.2346, 0.2967, 0.8216], ["O", 0.3701, 0.9378, 0.5899], ["O", 0.5584, 0.4079, 0.4603], ["O", 0.1537, 0.1153, 0.7346], ["O", 0.7937, 0.9164, 0.6862], ["O", 0.455, 0.939, 0.721], ["O", 0.5856, 0.4264, 0.6401], ["O", 0.368, 0.1857, 0.5311], ["O", 0.815, 0.5332, 0.5436], ["O", 0.1992, 0.0421, 0.3528], ["Ti", 0.1011, 0.2825, 0.6262], ["O", 0.0138, 0.2462, 0.7146], ["Ti", 0.2187, 0.3861, 0.4807], ["Ti", 0.3643, 0.8404, 0.6562], ["O", 0.102, 0.693, 0.5192], ["O", 0.901, 0.2071, 0.6178], ["Ti", 0.0888, 0.0653, 0.4122], ["O", 0.6989, 0.2848, 0.5048], ["O", 0.46, 0.0222, 0.4939], ["O", 0.4641, 0.7792, 0.3949], ["O", 0.3748, 0.6741, 0.2867], ["O", 0.4971, 0.3221, 0.844], ["O", 0.074, 0.3458, 0.4368], ["O", 0.4413, 0.3915, 0.7306], ["O", 0.4785, 0.5831, 0.8186], ["Ti", 0.2392, 0.5344, 0.687], ["Ti", 0.1693, 0.6234, 0.7902], ["Ti", 0.0849, 0.3673, 0.3577], ["O", 0.4946, 0.6035, 0.5931], ["O", 0.5465, 0.8862, 0.6234], ["Ti", 0.7828, 0.8781, 0.8035], ["Ti", 0.3889, 0.5244, 0.2993], ["O", 0.7934, 0.3635, 0.6376], ["O", 0.0462, 0.1716, 0.3583], ["Al", 0.5205, 0.9624, 0.5542], ["Ti", 0.7611, 0.4475, 0.4536], ["Ti", 0.403, 0.6498, 0.5447], ["O", 0.2132, 0.6885, 0.7073], ["Ti", 0.8182, 0.7745, 0.6834], ["O", 0.9336, 0.0299, 0.8055], ["O", 0.0342, 0.6507, 0.6202], ["Al", 0.4629, 0.7073, 0.7806], ["O", 0.0835, 0.4478, 0.6391], ["Ti", 0.1201, 0.6223, 0.4468], ["H", 0.8566, 0.3377, 0.3494], ["H", 0.4325, 0.9737, 0.297], ["H", 0.5772, 0.5187, 0.2497], ["H", 0.0516, 0.1429, 0.3194], ["H", 0.103, 0.5165, 0.8903], ["H", 0.4418, 0.016, 0.8288], ["H", 0.8061, 0.8891, 0.909], ["H", 0.7157, 0.1849, 0.8919]]}, "structure_after_r2scan": {"lattice_angstrom": [[11.46, 0.0, 0.0], [-5.73, 9.924, 0.0], [0.0, 0.0, 22.967]], "sites_fractional": [["Mo", 0.2267, 0.6785, 0.0676], ["Se", 0.8958, 0.3475, 0.996], ["Se", 0.8935, 0.3457, 0.14], ["Mo", 0.3929, 0.012, 0.0671], ["Se", 0.0603, 0.6789, 0.9954], ["Se", 0.0607, 0.6787, 0.1404], ["Mo", 0.2253, 0.1773, 0.0661], ["Se", 0.896, 0.8463, 0.997], ["Se", 0.893, 0.8457, 0.1394], ["Mo", 0.3933, 0.5122, 0.0667], ["Se", 0.0592, 0.1796, 0.9943], ["Se", 0.0606, 0.1786, 0.1397], ["Mo", 0.5603, 0.8462, 0.0662], ["Se", 0.226, 0.5121, 0.9947], ["Se", 0.2282, 0.5123, 0.1401], ["Mo", 0.5595, 0.3453, 0.0663], ["Se", 0.2265, 0.0109, 0.9942], ["Se", 0.2276, 0.0132, 0.1398], ["Mo", 0.7254, 0.6782, 0.067], ["Se", 0.3925, 0.3452, 0.9938], ["Se", 0.3913, 0.3429, 0.1377], ["Mo", 0.8935, 0.0139, 0.0673], ["Se", 0.5592, 0.6782, 0.9941], ["Se", 0.5597, 0.6805, 0.1385], ["Mo", 0.7269, 0.1796, 0.0671], ["Se", 0.3923, 0.845, 0.9945], ["Se", 0.3943, 0.8459, 0.1394], ["Mo", 0.8933, 0.513, 0.0677], ["Se", 0.5588, 0.1779, 0.9948], ["Se", 0.5598, 0.1794, 0.1392], ["Mo", 0.0621, 0.8457, 0.068], ["Se", 0.7272, 0.5125, 0.9943], ["Se", 0.7247, 0.5117, 0.1394], ["Mo", 0.061, 0.3458, 0.0678], ["Se", 0.7272, 0.014, 0.9942], ["Se", 0.726, 0.0124, 0.1393], ["Ti", 0.8941, 0.3476, 0.8265], ["O", 0.066, 0.1055, 0.62], ["Ti", 0.9454, 0.7031, 0.5541], ["Ti", 0.3999, 0.399, 0.808], ["O", 0.189, 0.4896, 0.7639], ["O", 0.7379, 0.2736, 0.8804], ["O", 0.3543, 0.9208, 0.3267], ["O", 0.2217, 0.8962, 0.6779], ["O", 0.76, 0.2113, 0.7757], ["Ti", 0.6067, 0.0275, 0.756], ["Al", 0.1, 0.5639, 0.5743], ["O", 0.813, 0.6958, 0.6129], ["O", 0.9392, 0.4346, 0.7501], ["O", 0.4363, 0.1547, 0.4112], ["O", 0.4063, 0.54, 0.4826], ["Ti", 0.8516, 0.603, 0.7764], ["O", 0.2085, 0.3921, 0.3043], ["Ti", 0.7296, 0.002, 0.6231], ["O", 0.8336, 0.5842, 0.6998], ["O", 0.6635, 0.7695, 0.4448], ["O", 0.2099, 0.562, 0.5073], ["Ti", 0.5984, 0.155, 0.446], ["Ti", 0.484, 0.5308, 0.6662], ["Ti", 0.9819, 0.9905, 0.5504], ["Ti", 0.6046, 0.2725, 0.8156], ["O", 0.4148, 0.6486, 0.7059], ["O", 0.912, 0.8152, 0.5068], ["Ti", 0.8617, 0.2847, 0.7001], ["O", 0.5623, 0.2423, 0.7391], ["O", 0.983, 0.2667, 0.8361], ["O", 0.6562, 0.0392, 0.4308], ["O", 0.1831, 0.5634, 0.3799], ["Al", 0.3962, 0.2553, 0.4598], ["O", 0.3285, 0.73, 0.8144], ["O", 0.0452, 0.5298, 0.8589], ["Al", 0.824, 0.7833, 0.4406], ["O", 0.4768, 0.5019, 0.2437], ["O", 0.203, 0.784, 0.407], ["O", 0.7377, 0.8256, 0.884], ["O", 0.6766, 0.0913, 0.5624], ["O", 0.8132, 0.9512, 0.5675], ["O", 0.2647, 0.3999, 0.6596], ["O", 0.6311, 0.6466, 0.7015], ["Ti", 0.3165, 0.7384, 0.3516], ["O", 0.7043, 0.0981, 0.688], ["O", 0.7561, 0.4522, 0.8172], ["O", 0.7001, 0.3178, 0.4], ["O", 0.9985, 0.8576, 0.6911], ["O", 0.9367, 0.9087, 0.3953], ["Ti", 0.0654, 0.1901, 0.7792], ["O", 0.8133, 0.7444, 0.7781], ["O", 0.6117, 0.8687, 0.7832], ["Al", 0.754, 0.5076, 0.6266], ["O", 0.7455, 0.6095, 0.4267], ["O", 0.478, 0.535, 0.3652], ["O", 0.958, 0.415, 0.5402], ["Al", 0.4775, 0.2851, 0.6881], ["O", 0.9348, 0.5374, 0.4328], ["Ti", 0.1642, 0.0374, 0.6674], ["O", 0.1601, 0.3251, 0.5529], ["O", 0.1931, 0.9898, 0.4606], ["O", 0.9267, 0.3522, 0.3261], ["O", 0.0237, 0.0882, 0.4864], ["Ti", 0.0642, 0.7377, 0.6916], ["Ti", 0.2824, 0.0124, 0.5341], ["O", 0.2811, 0.6672, 0.6058], ["O", 0.0387, 0.6992, 0.7769], ["Ti", 0.5543, 0.5661, 0.4347], ["O", 0.1135, 0.934, 0.5766], ["O", 0.3379, 0.1549, 0.6546], ["Ti", 0.2807, 0.985, 0.3924], ["O", 0.2603, 0.2754, 0.4392], ["Ti", 0.8066, 0.288, 0.5686], ["O", 0.5323, 0.0701, 0.8271], ["Al", 0.5831, 0.8662, 0.4442], ["O", 0.4967, 0.8198, 0.5127], ["O", 0.2234, 0.2918, 0.8205], ["O", 0.3602, 0.9384, 0.5901], ["O", 0.5491, 0.409, 0.461], ["O", 0.1401, 0.1114, 0.7328], ["O", 0.7852, 0.9153, 0.681], ["O", 0.4481, 0.9313, 0.722], ["O", 0.5756, 0.4248, 0.6405], ["O", 0.3579, 0.1865, 0.531], ["O", 0.8038, 0.5318, 0.5439], ["O", 0.1907, 0.044, 0.3542], ["Ti", 0.0918, 0.2814, 0.6266], ["O", 0.0022, 0.2439, 0.714], ["Ti", 0.2095, 0.3862, 0.4808], ["Ti", 0.3548, 0.84, 0.6563], ["O", 0.0909, 0.6913, 0.5199], ["O", 0.8902, 0.2063, 0.6171], ["Ti", 0.079, 0.066, 0.412], ["O", 0.6877, 0.2848, 0.5047], ["O", 0.448, 0.021, 0.4935], ["O", 0.4534, 0.7796, 0.3951], ["O", 0.3622, 0.6736, 0.2876], ["O", 0.485, 0.3142, 0.8432], ["O", 0.0644, 0.346, 0.437], ["O", 0.4302, 0.3877, 0.7304], ["O", 0.4683, 0.5776, 0.8183], ["Ti", 0.2286, 0.5326, 0.6876], ["Ti", 0.162, 0.6237, 0.7912], ["Ti", 0.0757, 0.3672, 0.3577], ["O", 0.4811, 0.5993, 0.5938], ["O", 0.5364, 0.886, 0.6223], ["Ti", 0.7729, 0.8695, 0.8092], ["Ti", 0.3796, 0.526, 0.2999], ["O", 0.7834, 0.362, 0.6376], ["O", 0.0325, 0.1702, 0.3588], ["Al", 0.5087, 0.9617, 0.5537], ["Ti", 0.7502, 0.4473, 0.454], ["Ti", 0.3932, 0.6495, 0.5449], ["O", 0.2029, 0.6866, 0.7077], ["Ti", 0.8075, 0.7733, 0.6839], ["O", 0.9204, 0.0243, 0.8051], ["O", 0.0216, 0.6468, 0.6206], ["Al", 0.4548, 0.7034, 0.7809], ["O", 0.0761, 0.4477, 0.6383], ["Ti", 0.1097, 0.6199, 0.4468], ["H", 0.8498, 0.342, 0.3487], ["H", 0.4153, 0.973, 0.296], ["H", 0.5505, 0.4866, 0.2516], ["H", 0.0293, 0.1377, 0.3196], ["H", 0.0924, 0.5163, 0.8909], ["H", 0.4369, 0.0077, 0.8312], ["H", 0.8068, 0.8541, 0.9139], ["H", 0.7097, 0.1838, 0.8945]]}, "definitions": "The barrier for holes is the channel's valence edge less the insulator's, and that for electrons is the insulator's conduction edge less the channel's. By our own rule, the glass's valence edge passes over one filled level for every 20 anions, which in oxides usually puts it 0.2 to 0.7 eV under the highest, and with nitrogen can put it further. Its conduction edge passes over up to as many empty levels that are spread over fewer than ten atoms.", "run_times": ["r²SCAN and HSE06 on the channel in our DFT code, 2 runs (3 to 12 atoms): 10 to 58 s each on 16 vCPUs (AMD EPYC).", "melt, quench and vibrations of the glass with PET-MAD, 6 runs (116 atoms): 2,775 to 2,867 s each on 4 vCPUs (AMD EPYC).", "r²SCAN relaxation of the glass in our DFT code, 6 runs (116 atoms): 217 to 786 s each on 16 vCPUs (AMD EPYC, Intel Xeon).", "levels of the glass in our DFT code, once with HSE06 and twice with dielectric-dependent PBE0, 6 runs (116 atoms): 371 to 501 s each on 16 vCPUs (AMD EPYC, Intel Xeon).", "melt and quench of the film with PET-MAD, 16 runs (128 atoms): 1,087 to 7,118 s each on 4 vCPUs (AMD EPYC, Intel Xeon).", "relaxation of the sheet on the film with PET-MAD and D3, 16 runs (164 atoms): 238 to 1,160 s each on 4 vCPUs (AMD EPYC, Intel Xeon).", "r²SCAN+rVV10 relaxation of the stack in our DFT code, 16 runs (164 atoms): 81 to 197 s each on 16 vCPUs (AMD EPYC, Intel Xeon)."]}